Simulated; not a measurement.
{"formula": "Zn2SnGeP4", "space_group": "I-4", "property": "Pockels effect", "method": {"name": "r²SCAN perturbation theory for χ⁽²⁾, the Raman tensors, the Born charges and the vibrations at Γ, in a clamped cell at 0 K and at low optical frequency", "program": "The DFT code, with our own scripts for combining those by Veithen, Gonze and Ghosez's formula", "known_error": "In our tests on three crystals whose gaps in r²SCAN are under 1.5 eV, CdSe's r was 0.9 times the measured one, GaAs's 1.4 times, and CuCl's had the wrong sign."}, "notes": ["r is in Voigt's notation, with x, y and z along a, b and c. Symmetry gives the entries that aren't listed, and all change sign in the inverted crystal.", "Each largest value is over all polarisations of the light and directions of the field. The field's sense, which isn't given, is the one that makes r positive, and its parts' signs follow that.", "A field E changes the refractive index n by −n³rE/2.", "The values leave out spin–orbit coupling.", "The remaining notes are on the crystal's structure and ground state.", "The gap in r²SCAN is typically 20 to 30% too narrow, by our tests."], "structure": {"cell": {"a": 5.548, "c": 11.036}, "sites": [["Zn", "2a", 0, 0, 0], ["Zn", "2c", 0, 0.5, 0.25], ["Sn", "2b", 0, 0, 0.5], ["Ge", "2d", 0, 0.5, 0.75], ["P", "8g", 0.2349, 0.2417, 0.8694]], "relaxed_in": "r²SCAN", "starting_structure": "a calculated one from the Open Quantum Materials Database"}, "values": {"largest_r_pm_per_V": 2.92, "largest_n3r_pm_per_V": 101, "largest_n3r_over_the_permittivity_along_the_field_pm_per_V": 8.0, "of_the_largest_r": {"light_polarised": "at θ = 55° from z and φ = 41° from x", "field": "at θ = 54° from z and φ = 40° from x", "electrons_part_pm_per_V": 3.41, "ions_part_pm_per_V": -0.49, "clamped_permittivity_along_the_field": 12.6, "vibrations_that_give_most": [{"frequency_cm-1": 359, "part_pm_per_V": -0.19, "kinetic_energy": "76% on P and 21% on Ge"}, {"frequency_cm-1": 339, "part_pm_per_V": -0.17, "kinetic_energy": "79% on P and 13% on Sn"}, {"frequency_cm-1": 317, "part_pm_per_V": 0.09, "kinetic_energy": "80% on P and 18% on Zn"}]}, "r_pm_per_V": {"r63": 2.51, "r41": 2.49, "r51": 0.41, "r13": 0.37}, "electrons_parts_pm_per_V": {"r63": 2.94, "r41": 2.9, "r51": 0.44, "r13": 0.45}, "ions_parts_pm_per_V": {"r63": -0.42, "r41": -0.41, "r51": -0.04, "r13": -0.08}, "refractive_indices_for_light_polarised": {"across c": 3.246, "along c": 3.266}}, "ground_state": {"method": "r²SCAN", "program": "dft", "energy_above_hull_meV_per_atom": 7, "magnetic_order": "none"}, "notes_on_the_results": {"notes": ["The electrons' response keeps r²SCAN's own gap, which is about 1.4 eV on its k-mesh, though a mesh can miss the band edges. The cell is clamped, as above its acoustic resonances, so the part that a piezoelectric strain adds is left out.", "The product n³r is largest for about the same light and field as r.", "The ratio of n³r to the clamped permittivity along the field is largest for about the same light and field as r."]}, "run_times": {"this_property": ["r²SCAN DFPT Raman tensors and χ⁽²⁾ with their ground state (8 atoms, 4×4×4 k-mesh, 8×8×8 k-mesh for the density and further k-points of its own for the field's response): 6.1 min on 16 vCPUs (AMD EPYC).", "r²SCAN DFPT Γ-point phonons, permittivity and Born charges with their ground state (8 atoms, 5×5×5 k-mesh, 9×9×9 k-mesh for the density and further k-points of its own for the field's response): 77 s on 16 vCPUs (AMD EPYC).", "Together these used 2.0 vCPU-hours."]}}